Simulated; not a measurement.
{"formula": "V3Rh", "space_group": "Pm-3n", "property": "phonon-limited electrical resistivity", "method": {"name": "Harmonic phonons and their coupling to the electrons by linear response in r²SCAN, without spin–orbit coupling, and then the Boltzmann equation, whose result our own script scales to the converged plasma energy", "program": "our DFT code", "known_error": "In our tests it gave 0.35 to 1.6 times the measured resistivities of 37 compounds, and typically 0.85 times."}, "notes": ["The mesh of phonons stands for a supercell 14 Å wide. The electrons' smearing of 0.4 eV, with which the phonons were calculated, can hide a weak charge-density wave. For the sums over the Fermi surface, the phonons and their coupling were interpolated onto a much denser mesh.", "The wire is a square one along an edge of the cubic cell, whose walls scatter every electron diffusely. Wires in other directions may differ: in our two tests on cubic metals, they gave up to 7% more in NiAl, and about twice as much in ReO₃.", "In our tests on 20 superconductors, λ in r²SCAN was typically 1.5 times the value inferred from experiment."], "caution": "Some of these results are doubtful; see the notes after them.", "values": {"resistivity_300K_microohm_cm": 23, "resistivity_rise_300K_percent_per_K": 0.39, "resistivity_77K_microohm_cm": 2.1, "resistivity_of_8nm_wire_along_best_of_three_axes_300K_microohm_cm": 37, "current_weighted_mean_free_path_300K_nm": 6.3, "drude_lifetime_300K_fs": 15, "electronic_thermal_conductivity_by_wiedemann_franz_300K_W_per_m_K": 32, "plasma_energy_eV": 3.8, "root_mean_square_fermi_speed_1e6_m_per_s": 0.39, "states_of_both_spins_at_fermi_level_per_eV_per_atom": 0.48, "electron_phonon_coupling_lambda": 0.28, "transport_electron_phonon_coupling": 0.3, "phonon_energy_below_which_half_of_the_transport_coupling_lies_meV": 26, "phonon_energy_below_which_half_of_the_resistivity_at_77K_lies_meV": 22}, "structure": {"cell": {"a": 4.747}, "sites": [["V", "6c", 0.25, 0, 0.5], ["Rh", "2a", 0, 0, 0]], "relaxed_in": "r²SCAN", "starting_structure": "a measured one from the Crystallography Open Database"}, "ground_state": {"method": "r²SCAN", "program": "our DFT code", "energy_above_hull_meV_per_atom": 0, "magnetic_order": "none"}, "repeats": [{"of": "the Boltzmann equation for a metal", "report": ["Resistivity: VASP repeated it on the same r²SCAN crystal, by moving atoms in a supercell of 128 atoms, 13.4 Å wide, and worked out the matrix elements between 600 points of the Fermi surface. From those, our own solver of the Boltzmann equation gives 21.9 μΩ cm. By Ziman's formula it rises by 0.394% per K, and falls to 2 μΩ cm at 77 K. VASP's bands give a plasma energy of 3.78 eV, and so a lifetime of 15.7 fs. Scaled to that resistivity, our DFT code's mean free path would be 6.56 nm. The wire wasn't repeated.", "VASP took the crystal as our DFT code had relaxed it, so that structure is unchecked. The mean free path is our DFT code's own, scaled by the ratio of the two codes' resistivities. VASP's values come from a supercell of 128 atoms, 13.4 Å wide, with phonons that are interpolated plainly. The repeat's resistivity is from our own solver of the Boltzmann equation, on VASP's matrix elements."], "run_times": {"this_calculation": ["Our DFT code, r²SCAN DFPT electron–phonon coupling with its ground state and Boltzmann resistivity (8 atoms, 6×6×6 k-mesh, 3×3×3 q-mesh, 18×18×18 fine k- and q-mesh): 51 min on 16 vCPUs (AMD EPYC)."]}}], "notes_on_the_results": {"notes": ["In μΩ cm, the resistivity is 1207 times the transport coupling, λ_tr, over the square of the plasma energy in eV, times 0.91 for how fully 300 K excites the phonons, and times 1.00 for the rest: the current favours the states that scatter least, and the bands change within kT of the Fermi level. The rise with temperature and the value at 77 K are by Ziman's formula, which at 77 K lay 10 to 80% above the full Boltzmann equation in our tests.", "The mean free path isn't scaled to the converged plasma energy, and its convergence with the mesh for the Fermi surface wasn't checked. With an eighth of the points on the mesh for the Fermi surface, the resistivity comes out 4% higher, and the wire's differs by 6%. The full mesh's density of states is within 3% of the converged one. The phonons' own mesh wasn't refined. The phonons were calculated directly at none of the wavevectors that would double the primitive cell, so an instability there could be missed."]}, "run_times": {"this_property": ["Our DFT code, r²SCAN single point, 2 runs (8 atoms): 5 s (5×5×5 k-mesh) and 7 s (864 k-points) on 4 vCPUs (AMD EPYC).", "Our DFT code, r²SCAN relaxation (8 atoms, 500 k-points, 4 steps): 8 s on 4 vCPUs (AMD EPYC).", "Our DFT code, r²SCAN DFPT electron–phonon coupling with its ground state, Boltzmann resistivity and Eliashberg equations (8 atoms, 6×6×6 k-mesh, 3×3×3 q-mesh, 18×18×18 fine k- and q-mesh): 53 min on 16 vCPUs (AMD EPYC).", "Together these used 14 vCPU-hours."]}}